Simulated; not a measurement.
{"formula": "LaPt3B", "space_group": "P4mm", "property": "relaxed structure and formation energy", "method": {"name": "r²SCAN", "program": "our DFT code", "known_error": "On alloys and other crystals with few anions or none in our tests, it missed measured formation enthalpies by 0.05 eV per atom and volumes by 1.5% on average. Its competing phases and elements may have used one too. Put on one zero, their energies agreed within 0.13 meV per atom in nine of ten, but about one magnetic run in fifty ended in another state."}, "notes": ["A learned potential took the relaxation's first steps, and DFT finished it. No distortion of lower symmetry was looked for, except any that an order of spins or orbitals brings, so the crystal may be unstable against one.", "The values with spin–orbit coupling rest on a further run, with no atom moved. All the others leave it out. In our tests on six compounds, our DFT code and VASP differed by 0.01 eV per atom on average in the coupling's effect on the formation energy.", "The hull is built from a list of measured and predicted phases of these elements, in the same method. Most of those were relaxed by a learned potential and then loosely by DFT, which in a few left the potential's cell as it was.", "In our tests the cohesive energies of 22 transition metals missed by 0.4 eV per atom on average, and a compound carries its elements' errors in proportion.", "The states at the Fermi level are averaged over about 0.1 eV.", "A label such as Pt1 counts that element's sites, in the structure's order.", "The formation energy is relative to double hcp La, fcc Pt and α-rhombohedral B."], "values": {"formation_energy_eV_per_atom": -0.98, "energy_above_hull_meV_per_atom": 0, "cohesive_energy_eV_per_atom": 6.41, "band_gap_eV": 0.0, "states_at_fermi_level_per_eV_per_atom": 0.11, "unenhanced_sommerfeld_coefficient_mJ_per_K2_per_mol_of_atoms": 0.27, "density_g_per_cm3": 14.55, "volume_Å3_per_atom": 16.77, "magnetic_order": "none", "formation_energy_with_spin_orbit_eV_per_atom": -0.937, "band_gap_with_spin_orbit_eV": 0.0, "states_at_fermi_level_with_spin_orbit_per_eV_per_atom": 0.12, "dimensions_of_bonding": 3, "is_polar": true, "nearest_neighbours_Å": {"Pt–B": 2.13, "La–Pt": 2.92}, "neighbours": {"La": "12 Pt (4 at 2.92, 4 at 3.21 and 4 at 3.33 Å) and 4 B at 3.25 Å", "Pt1": "1 B at 2.13 Å, 4 Pt at 2.89 Å and 4 La at 2.92 Å", "Pt2": "2 B at 2.23 Å (130° apart), 6 Pt (4 at 2.86 and 2 at 2.89 Å) and 4 La (2 at 3.21 and 2 at 3.33 Å)", "B": "5 Pt (1 at 2.13 and 4 at 2.23 Å) and 4 La at 3.25 Å"}, "lowest_mixture_of_other_formulas": [{"formula": "LaPt4B", "space_group": "P6/mmm", "share_of_atoms": 0.6, "formation_energy_eV_per_atom": -0.886, "structure_is_from": "the Materials Project"}, {"formula": "LaPt2B", "space_group": "P6_222", "share_of_atoms": 0.4, "formation_energy_eV_per_atom": -1.006, "structure_is_from": "the Materials Project"}], "energy_above_that_mixture_meV_per_atom": -46}, "structure": {"cell": {"a": 4.041, "c": 5.135}, "sites": [["La", "1a", 0, 0, 0], ["Pt", "1b", 0.5, 0.5, 0.1134], ["Pt", "2c", 0.5, 0, 0.5155], ["B", "1b", 0.5, 0.5, 0.6993]], "relaxed_in": "r²SCAN", "before_relaxation": {"source": "a calculated one from the Open Quantum Materials Database", "space_group": "P4mm", "cell": {"a": 4.062, "c": 5.144}, "sites": [["La", "1a", 0, 0, 0], ["Pt", "1b", 0.5, 0.5, 0.1108], ["Pt", "2c", 0.5, 0, 0.5147], ["B", "1b", 0.5, 0.5, 0.6968]]}}, "notes_on_the_results": {"notes": ["Learned potentials relaxed some other structures of this formula and put them higher, and DFT didn't calculate them. The nearest are in space groups Imma and Pm-3m, and are estimated to lie about 60 and 230 meV per atom higher.", "The relaxed crystal is itself among the listed phases, one built by analogy with a form of PrPt₃B.", "No lower state came from starting with parallel spins."]}, "run_times": {"relaxation_and_ground_state": ["The learned potential PET-MAD, first guess at the structure, which DFT may not use (5 atoms): 11 s on 4 vCPUs (Intel Xeon).", "Our DFT code, r²SCAN single point, 5 runs (5 atoms): from 8 s (96 k-points, spin-polarised) to 14 s (1,008 k-points) on 4 vCPUs (AMD EPYC), summing to 51 s.", "Our DFT code, r²SCAN relaxation (5 atoms, 567 k-points, 5 steps): 16 s on 4 vCPUs (AMD EPYC).", "Our DFT code, r²SCAN single point with band energies (5 atoms, 490 k-points, bands at 238 k-points): 18 s on 4 vCPUs (AMD EPYC).", "Our DFT code, r²SCAN single point with density of states (5 atoms, 216 k-points, 1,728-point k-mesh for the density of states): 12 s on 4 vCPUs (AMD EPYC).", "Our DFT code, r²SCAN+SOC single point with density of states (5 atoms, 216 k-points, 1,728-point k-mesh for the density of states): 19 s on 16 vCPUs (AMD EPYC).", "Together these used 12 vCPU-minutes."]}}